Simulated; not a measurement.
{"formula": "K3NaF6", "space_group": "C2/c", "property": "refractive index and optical absorption", "method": {"name": "r²SCAN by independent particles, moved to HSE06's gap, without excitons, local fields, phonons or spin–orbit coupling", "program": "dft", "known_error": "We have no test on magnets, and in our tests on 54 other crystals with direct gaps over 1.2 eV, it missed the refractive index measured below the gap by 3% on average."}, "notes": ["The onsets share the error of HSE06's gap. We have no test on such magnets, and in our tests on 44 magnetic insulators of 3d metals HSE06 missed the measured gap by 0.7 eV on average.", "Coordinates of k are in the reciprocal axes of the conventional cell.", "The remaining notes are on the crystal's structure and ground state.", "Where the moments lie on non-metals, the gap in r²SCAN can be far narrower than a hybrid functional's.", "r²SCAN can choose the wrong magnetic order, or give one to a crystal that really has none."], "caution": "Some of these results are doubtful; see the notes after them.", "structure": {"cell": {"a": 11.237, "b": 9.118, "c": 7.29, "beta": 94.93}, "sites": [["K", "4e", 0, 0.6046, 0.25], ["K", "8f", 0.1457, 0.0758, 0.6092], ["Na", "4c", 0.25, 0.25, 0], ["F", "8f", 0.0749, 0.1609, 0.9325], ["F", "8f", 0.1633, 0.4674, 0.0786], ["F", "8f", 0.2377, 0.3541, 0.6926]], "relaxed_in": "r²SCAN", "starting_structure": "a calculated one from the Alexandria database"}, "values": {"refractive_index_at_long_wavelengths": 1.47, "electronic_permittivity": 2.15, "refractive_index_at_589_nm": 1.56, "refractive_index_at_589_nm_by_polarisation": {"at 38° from a": 1.33, "at 43° from c": 1.56, "along b": 1.75}, "birefringence_at_long_wavelengths": 0.282, "birefringence_at_589_nm": 0.42, "abbe_number": 3.3, "onset_of_direct_absorption_at_1_per_μm_eV": 2.78, "onset_above_band_gap_eV": 0.01, "onset_of_direct_absorption_at_10_per_μm_eV": 2.78, "direct_absorption_at_589_nm_per_μm": 0, "efficiency_of_an_ideal_solar_cell_0.5_μm_thick_by_direct_absorption_percent": 5.5}, "ground_state": {"method": "r²SCAN", "program": "dft", "energy_above_hull_meV_per_atom": 59, "magnetic_order": "antiferromagnetic"}, "notes_on_the_results": {"notes": ["Every transition is moved up by 1.68 eV, which makes the least direct gap 2.78 eV, as in HSE06. That is also its band gap.", "The transition across r²SCAN's least direct gap, at a point near k = (0.09, 0.48, −0.02), is weak: its Kane energy 2|p|²/m is 0.01 eV, as a mean over polarisations. The first transition at that point whose mean Kane energy is 1 eV or more lies 2.53 eV higher. But absorption is strong just above that gap, so the transition across the least direct gap doesn't describe the edge.", "Some polarisation reaches 1 per μm at 2.78 eV, and at 2.98 eV all of them do, a spread of 0.20 eV. The first polarisation lies at 39° from c and the last at 39° from c, 79° apart. In between, the strongest absorption falls back to 0.13 per μm, at 2.93 eV.", "Up to 10 eV, the mean ε₂, smoothed by 0.1 eV, has peaks of 2.3 at 3.1 eV and 5.8 at 5.3 eV.", "Sunlight (AM1.5G) offers 3.3 mA/cm² above the band gap of 2.78 eV, of which a film 500 nm thick on a mirror, with no reflection at its front, absorbs 2.4. With only the radiative loss of a perfect absorber with that gap, a film's efficiency would be 5.5%. That is as uncertain as the absorption near the edge.", "The shift exceeds the gap that it corrects, so the strength of the absorption near the edge is uncertain. Where that absorption is strong, the index is uncertain too, even at long wavelengths. In a magnet one shift for all transitions is crude, and those within an ion's own shell, which colour many such crystals, are missing.", "The remaining notes are on the crystal's structure and ground state.", "The crystal's relaxation began in space group R-3c with 20 atoms in the primitive cell, and didn't keep that symmetry.", "Against the structure on which the magnetic orders were first compared, the lowest one's relaxation strains the crystal by up to 7.8% and shifts atoms by up to 0.32 Å."]}, "run_times": {"this_property": ["HSE06 single point with band energies (20 atoms, 3×3×3 k-mesh, bands at 6 k-points, spin-polarised): 85 s on 16 vCPUs (Intel Xeon).", "r²SCAN single point with independent-particle optics (20 atoms, 5×5×5 k-mesh, 151 bands, k·p interpolation between the k-points, spin-polarised): 2.1 min on 16 vCPUs (Intel Xeon).", "r²SCAN single point with independent-particle optics (20 atoms, 5×5×5 k-mesh, 1 k-point for the optics, 28 empty bands, spin-polarised): 94 s on 16 vCPUs (Intel Xeon).", "Together these used 81 vCPU-minutes."]}}